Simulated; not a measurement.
{"formula": "SiO2", "space_group": "R-3", "property": "refractive index and optical absorption", "method": {"name": "r²SCAN by independent particles, moved to HSE06's gap, without excitons, local fields, phonons or spin–orbit coupling", "program": "dft", "known_error": "In our tests on 54 crystals with direct gaps over 1.2 eV, it missed the refractive index measured below the gap by 3% on average, while Abbe numbers were about a quarter too high, and absorption near the edge was often only half the measured."}, "notes": ["The onsets share the error of HSE06's gap. In our tests on 19 crystals other than halides to which it gave over 6 eV, HSE06 missed the measured gap, mostly an edge of absorption, by 0.65 eV on average, and was usually too narrow.", "The remaining notes are on the crystal's structure and ground state.", "The gap in r²SCAN is typically 20 to 30% too narrow, by our tests."], "caution": "The crystal's structure or ground state is in some doubt; see the notes after the results.", "structure": {"cell": {"a": 12.51, "c": 7.118}, "sites": [["Si", "18f", 0.0186, 0.2512, 0.036], ["O", "18f", 0.022, 0.7268, 0.7597], ["O", "18f", 0.0946, 0.8673, 0.0637]], "relaxed_in": "r²SCAN", "starting_structure": "a calculated one from the Materials Project"}, "values": {"refractive_index_at_long_wavelengths": 1.39, "electronic_permittivity": 1.93, "refractive_index_at_589_nm": 1.4, "birefringence_at_long_wavelengths": 0.002, "birefringence_at_589_nm": 0.002, "abbe_number": 87, "onset_of_direct_absorption_at_1_per_μm_eV": 9.11, "onset_above_band_gap_eV": 1.67, "onset_of_direct_absorption_at_10_per_μm_eV": 9.58, "direct_absorption_at_589_nm_per_μm": 0, "efficiency_of_an_ideal_solar_cell_0.5_μm_thick_by_direct_absorption_percent": 0.0}, "measured": ["Measured on SiO2 (phase not stated): electronic permittivity 2.3 (from n squared).", "Measured on SiO2 (phase not stated): electronic permittivity 2.3 (square of refractive index).", "Measured on SiO2 (amorphous, fused quartz): refractive index 1.46 (visible).", "Measured on SiO2 (quartz, P3121): refractive index 1.55 (average index).", "Measured on SiO2 (amorphous, fused silica glass): refractive index 1.458 (at 589 nm).", "Measured on SiO2 (quartz, P3121): size of the birefringence 0.009 (amethyst quartz).", "Measured on SiO2 (quartz, P3121): size of the birefringence 0.0091 (single crystal, at 589 nm, positive uniaxial)."], "ground_state": {"method": "r²SCAN", "program": "dft", "energy_above_hull_meV_per_atom": 16, "magnetic_order": "none"}, "notes_on_the_results": {"notes": ["Every transition is moved up by 1.00 eV, which makes the least direct gap 7.57 eV, as in HSE06. The band gap in HSE06 is 7.44 eV, and without phonons nothing is absorbed between the two.", "The transition across r²SCAN's least direct gap, at Γ, is forbidden or nearly so: its Kane energy 2|p|²/m is under 0.01 eV. The first transition at that point whose mean Kane energy is 1 eV or more lies 1.70 eV higher.", "Direct absorption that is under 1 per μm, but can still matter in a thick piece, begins at the least direct gap of 7.57 eV.", "Some polarisation reaches 1 per μm at 9.07 eV, and at 9.20 eV all of them do, a spread of 0.13 eV. By axis, it is first reached at 9.07 eV across c and 9.20 eV along c.", "Up to 15 eV, the mean ε₂, smoothed, has peaks of 2.6 at 11.8 eV and 1.8 at 14.5 eV.", "The remaining notes are on the crystal's structure and ground state.", "The crystal lies 16 meV per atom above another structure of this formula, a measured one (COD 9005017) in space group P3_221."]}, "run_times": {"this_property": ["HSE06 single point with band energies (18 atoms, 3×3×3 k-mesh, bands at 3 k-points): 15 s on 16 vCPUs (AMD EPYC).", "r²SCAN single point with independent-particle optics, 2 runs (18 atoms, 4×4×4 k-mesh): 20 s (1 k-point for the optics, 47 empty bands) and 17 min (74 empty bands) on 4 vCPUs (AMD EPYC).", "Together these used 72 vCPU-minutes."]}}